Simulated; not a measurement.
{"material": "Pm-3m CoGa(110) on Pm-3m Pd₃Sn(110)", "family": "joints between two conductors", "design": {"substrate": "Pd3Sn", "film": "CoGa", "fit": 1}, "method": "One abrupt interface between two stoichiometric slabs in vacuum, at 0 K, with the film strained to the substrate. Indices are on the axes of each space group's standard setting. Each crystal was relaxed beforehand in r²SCAN+rVV10 in VASP. The learned potential PET-MAD ranked its faces and endings, and with D3 chose the arrangement, and but for magnetic metals and some other magnets set the film's thinning and inner displacements and each slab's far face, which DFT holds as they are. r²SCAN+rVV10 in our DFT code (PAW, 480 eV, dipole correction) relaxed up to 6 Å on each side of the interface, and the same atoms of each slab alone, for up to three pairs of endings. The values are those of the pair with the highest work of separation less the cost of its two cuts, which is the potential's less what the bare slabs gain in DFT.", "check_against_measurements": {"summary": "The works were compared with published values for 30 pairs. The 6 pairs of solid elements, whose values rest on estimated surface energies, were 0.27 J/m² off (root mean square), but the 24 of a metal on a carbide, nitride or boride, mostly measured as liquid drops and then raised by 28% (the median by which the solid metals' calculated surface energies exceed their liquids' measured surface tensions), were 1.3 J/m² too high on average, and their differences hardly beat predicting none (1.15 against 1.26 J/m²). The work functions of 41 faces, nearly all of elements, were 0.31 eV off, and 0.11 eV too low on average. Works between other compounds, and the distance, are unchecked. About a fifth of the library was added after this comparison: most of its magnets, ordered alloys and semimetals, every crystal of over 24 atoms, and those with Pr, Nd or a noble gas.", "properties": {"work of separation": {"bar": "missed, with an error in a change of 1.18 J/m², against a bar of 0.45 and 1.44 for predicting no change", "least_change_taken_as_resolved": "1.45 J/m²"}, "contact potential": {"bar": "missed, with an error in a change of 0.41 eV, against a bar of 0.30 and 0.82 for predicting no change", "least_change_taken_as_resolved": "0.45 eV"}}}, "warnings": ["CoGa is taken to have no magnetic order, and so has no spin here, whether or not r²SCAN would give it a moment.", "Nothing tests how far the two crystals would react in time, or whether this interface could be grown. Other faces, endings or oxygen contents can give very different values."], "substrate": {"formula": "Pd3Sn", "space_group": "Pm-3m", "lattice_lengths_A": [3.993, 3.993, 3.993], "face": "(110)", "cells_in_the_ending": 1, "outer_planes_before_relaxing": "Pd₂, PdSn at 1.4 Å, Pd₂ at 2.8 Å", "on_the_relaxed_bare_face": "each element's outermost atom lies at a depth of 0.0 Å for Pd and 1.2 Å for Sn", "bare_work_function_eV": 4.32}, "film": {"formula": "CoGa", "space_group": "Pm-3m", "lattice_lengths_A": [2.836, 2.836, 2.836], "face": "(110)", "cells_in_the_ending": 1, "outer_planes_before_relaxing": "CoGa, CoGa at 2.0 Å", "on_the_relaxed_bare_face": "each element's outermost atom lies at a depth of 0.0 Å for Ga and 0.3 Å for Co", "note": "The lattice lengths are the unstrained crystal's, and the bare levels the strained film's.", "bare_work_function_eV": 5.02}, "fit": "2 cells of CoGa(110) on 1 of Pd₃Sn(110), with [1-10] along [001], in 22.5 Å² and 44 atoms; the film is strained by −0.4% and −0.4% in the plane and +0.5% along its normal", "values": {"work_of_separation_J_per_m2": 3.24, "shortest_distance_across_A": 2.6, "contact_potential_eV": 0.7}, "standard_errors": {}, "definitions": {"work_of_separation_J_per_m2": "The energy to part the interface into two relaxed slabs, with the film still strained.", "shortest_distance_across_A": "The shortest distance between an atom of the substrate and one of the film.", "contact_potential_eV": "The film's work function less the substrate's, on the bare faces that join."}, "search": ["the learned potential PET-MAD, with D3's dispersion, relaxed 30 placings of 3 pairs of endings, and has a work of separation of 3.49 J/m² for this one", "Pd₃Sn ends, before relaxing and in one cell of its face, in Pd₂, PdSn at 1.4 Å, Pd₂ at 2.8 Å", "CoGa ends, before relaxing and in one cell of its face, in CoGa, CoGa at 2.0 Å"], "other_endings": ["in the same DFT with Pd₃Sn ending in PdSn, Pd₂ at 1.4 Å, PdSn at 2.8 Å, which ranks 0.58 J/m² behind: contact potential +0.48 eV and work of separation 2.66 J/m², with a bare work function of 4.54 eV for Pd₃Sn and Co–Pd nearest across (its joined cell's furthest atom, of Ga, moved 0.35 Å)", "in the same DFT with Pd₃Sn ending in Pd, PdSn at 1.4 Å, Pd₂ at 2.8 Å (the cut goes through a plane of Pd₂, and leaves it partly filled, with Pd), which ranks 0.84 J/m² behind: contact potential +0.75 eV and work of separation 2.57 J/m², with a bare work function of 4.27 eV for Pd₃Sn and Ga–Pd nearest across (its joined cell's furthest atom, of Pd, moved 0.63 Å)"], "bonding": "shortest distance across 2.60 Å (Co–Pd, the film's atom first); contacts within 1.17 times their covalent radii and 0.7 Å of both atoms' shortest: Co–Pd 17.7 per nm² at 2.60–2.64 Å, Ga–Pd 17.7 per nm² at 2.70 Å", "structure": {"cell_A": [[3.993, 0.0, 0.0], [0.0, 5.647, 0.0], [0.0, 0.0, 38.4]], "symbols": "Pd Sn Pd Pd Pd Sn Pd Pd Pd Sn Pd Pd Pd Sn Pd Pd Pd Sn Pd Pd Co Ga Co Ga Co Ga Co Ga Co Ga Co Ga Co Ga Co Ga Co Ga Co Ga Co Ga Co Ga", "substrate_atoms": 20, "positions_from_the_learned_potential_A": [[0.0, 0.0, 6.86], [0.0, 2.83, 6.82], [2.0, 4.22, 8.11], [2.0, 1.43, 8.1], [0.0, 2.83, 9.57], [0.0, 0.0, 9.57], [2.0, 1.41, 10.94], [2.0, 4.24, 10.94], [0.0, 0.0, 12.36], [0.0, 2.82, 12.36], [2.0, 4.24, 13.77], [2.0, 1.41, 13.77], [3.99, 2.82, 15.16], [0.0, 0.0, 15.19], [2.0, 1.42, 16.56], [2.0, 4.24, 16.56], [3.99, 5.65, 17.98], [3.99, 2.82, 18.0], [1.99, 4.24, 19.33], [1.99, 1.4, 19.33], [3.98, 5.64, 31.28], [1.99, 1.41, 31.58], [1.99, 5.64, 29.36], [3.99, 1.41, 29.39], [3.99, 5.64, 27.37], [1.99, 1.41, 27.39], [1.99, 5.64, 25.41], [3.99, 1.41, 25.36], [3.99, 5.64, 23.37], [1.99, 1.4, 23.42], [1.99, 5.64, 21.52], [3.99, 1.4, 21.13], [3.98, 2.82, 31.28], [1.99, 4.23, 31.58], [1.99, 2.82, 29.36], [3.99, 4.23, 29.39], [3.99, 2.82, 27.37], [1.99, 4.23, 27.39], [1.99, 2.82, 25.41], [3.99, 4.23, 25.36], [3.99, 2.82, 23.37], [1.99, 4.23, 23.42], [1.99, 2.82, 21.53], [3.99, 4.24, 21.13]], "relaxed_positions_A": [[0.0, 0.0, 6.86], [0.0, 2.83, 6.82], [2.0, 4.22, 8.11], [2.0, 1.43, 8.1], [0.0, 2.83, 9.57], [0.0, 0.0, 9.57], [2.0, 1.41, 10.94], [2.0, 4.24, 10.94], [0.0, 0.0, 12.36], [0.0, 2.82, 12.36], [2.0, 4.24, 13.77], [2.0, 1.41, 13.77], [3.99, 2.82, 15.17], [-0.0, 0.0, 15.18], [2.0, 1.42, 16.57], [2.0, 4.23, 16.57], [3.99, 5.65, 17.98], [3.99, 2.82, 17.97], [2.0, 4.24, 19.36], [2.0, 1.4, 19.36], [3.98, 5.64, 31.35], [1.99, 1.41, 31.65], [1.99, 5.64, 29.42], [3.99, 1.41, 29.46], [3.99, 5.64, 27.44], [1.99, 1.41, 27.46], [1.99, 5.64, 25.45], [3.99, 1.41, 25.42], [3.99, 5.64, 23.4], [1.99, 1.4, 23.46], [1.99, 5.64, 21.54], [3.99, 1.42, 21.17], [3.98, 2.82, 31.35], [1.99, 4.23, 31.65], [1.99, 2.82, 29.42], [3.99, 4.23, 29.46], [3.99, 2.82, 27.44], [1.99, 4.23, 27.46], [1.99, 2.82, 25.46], [3.99, 4.23, 25.42], [3.99, 2.82, 23.43], [1.99, 4.23, 23.46], [1.99, 2.82, 21.58], [3.99, 4.22, 21.17]], "largest_force_eV_per_A": 0.011}, "run_times": ["structure search with the learned potential PET-MAD and D3 (44 atoms): 111 s on 16 vCPUs (AMD EPYC).", "r²SCAN+rVV10 relaxation of a slab in our DFT code, 7 runs (20 to 44 atoms): 22 to 122 s each on 16 vCPUs (AMD EPYC, Intel Xeon).", "r²SCAN+rVV10 single point of a slab in our DFT code, 7 runs (20 to 44 atoms): 18 to 150 s each on 16 vCPUs (AMD EPYC, Intel Xeon)."]}